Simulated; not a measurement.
{"formula": "Sc2Ga3Al", "space_group": "P6_3/mmc", "property": "optical response and colour of a metal", "method": {"name": "r²SCAN", "program": "dft", "known_error": "In our tests on 21 metals, its reflectance near 633 nm missed the measured one by 4 percentage points in the median, but by 19 to 28 in copper, TiN and AuAl₂, and in an earlier test by 38 in VN."}, "notes": ["The spectrum is that of independent particles, without local fields or spin–orbit coupling. The free electrons' damping isn't calculated, but taken as 0.1 eV. The transitions between bands are smeared by 0.1 eV, and their lifetimes, which would smooth peaks and dips, are left out.", "A reflectance is a flat surface's at normal incidence, and the colour is that of its mirror reflection in daylight. They and ε are means over polarisations. The film is free-standing and has that mean ε, and the sunlight is AM1.5G. The sphere is far smaller than the wavelength, and a value for a range is a mean over photon energy.", "The lowest plasmon is taken as the first energy at which ε₁ rises through zero with an ε₂ under 2, or under 5 if that zero is sharp. The strongest peak of energy loss can lie far higher. Over 8 eV ε₁ often grazes zero, so the plasmon can be many eV wide, and another zero could have counted. Its energy hasn't been tested against measurement."], "values": {"unscreened_plasma_energy_of_free_electrons_eV": 4.18, "least_unscreened_plasma_energy_over_polarisations_eV": 4.04, "polarisation_of_plasmon_and_onset": "none, as they are those of the mean ε", "lowest_plasmon_eV": 14.81, "interband_onset_eV": null, "reflectance_percent": {"450 nm": 58, "550 nm": 54, "633 nm": 56, "650 nm": 56}, "permittivity_at_633_nm": {"ε1": 5.1, "ε2": 28}, "interband_ε2": {"0.5 eV": 47, "0.75 eV": 35, "1 eV": 32, "1.25 eV": 25, "1.5 eV": 23, "2 eV": 27, "3 eV": 21, "5 eV": 10}, "colour_CIELAB": {"L*": 79, "a*": 1, "b*": -2, "C*": 2}, "sunlight_absorbed_by_an_opaque_piece_percent": 42, "daylight_through_a_10_nm_film_percent": 17, "width_of_hyperbolic_range_eV": 0.0, "absorption_of_a_small_sphere_in_water_um2_per_um3": {"400 to 700 nm": 10, "700 to 1350 nm": 4.6}, "mean_interband_ε2_from_800_to_2500_nm": 32}, "structure": {"cell": {"a": 5.285, "c": 8.587}, "sites": [["Sc", "4f", "1/3", "2/3", 0.0659], ["Ga", "6h", 0.8274, 0.6548, 0.25], ["Al", "2a", 0, 0, 0]], "relaxed_in": "r²SCAN", "starting_structure": "a calculated one from the Alexandria database"}, "ground_state": {"method": "r²SCAN", "program": "dft", "energy_above_hull_meV_per_atom": 47, "magnetic_order": "none"}, "notes_on_the_results": {"notes": ["The free electrons' plasma energy is 4.18 eV (4.0 across c and 4.4 along c). The mean ε₁ first rises through zero at 1.09 eV, but with an ε₂ of 31 that is too damped to count as a plasmon. The lowest zero that is sharp, or has little loss, is the plasmon at 14.81 eV.", "The mean ε₂ of the transitions between bands is already over 1 at 0.3 eV, the lowest energy that is looked at, so no onset is given. A clear window, in which it stays under 1 just above the plasmon, is looked for only where the plasmon lies under 5 eV.", "At 633 nm, depending on the polarisation, it reflects 58% across c and 52% along c, a contrast of 6 points.", "The absorption of a small sphere of it in water has no strong, clear peak between 0.5 and 5 eV, but rises to 46 μm² per μm³ by 5 eV. The sphere's plasmon needs ε₁ near −3.5 and a small ε₂.", "From 0.83 eV to 1.58 eV, ε₁ is negative for one polarisation and positive for another, and that is the widest of several such stretches. But to count as hyperbolic it has to be larger in size than ε₂ in both, and no such range is 0.05 eV wide. Within that stretch it comes nearest at 1.25 eV, where ε is 5.9 + 26i across c and −6.2 + 27i along c.", "The remaining notes are on the crystal's structure and ground state.", "Another structure of this formula, one from Alexandria in space group Fmmm, lies 30 meV per atom below the crystal."]}, "run_times": {"this_property": ["r²SCAN single point with independent-particle optics (12 atoms, 320 k-points, 148 bands, k·p interpolation between the k-points): 74 s on 4 vCPUs (AMD EPYC)."]}}